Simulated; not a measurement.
{"formula": "Cs2NaAlCl6", "space_group": "Fm-3m", "property": "band gap", "method": {"name": "HSE06, without phonons or spin–orbit coupling, but for the values that name the coupling", "program": "dft"}, "values": {"band_gap_eV": 5.58, "gap_type": "direct", "valence_top_at": "Γ", "conduction_bottom_at": "Γ", "least_direct_gap_eV": 5.58, "band_gap_with_spin_orbit_eV": 5.56}, "structure": {"cell": {"a": 10.187}, "sites": [["Cs", "8c", 0.25, 0.25, 0.25], ["Na", "4a", 0, 0, 0], ["Al", "4b", 0.5, 0.5, 0.5], ["Cl", "24e", 0.2704, 0, 0]], "relaxed_in": "r²SCAN+rVV10", "starting_structure": "a calculated one from the Open Quantum Materials Database"}, "ground_state": {"method": "r²SCAN+rVV10", "program": "dft", "energy_above_hull_meV_per_atom": 0, "band_gap_eV": 4.88, "magnetic_order": "none"}, "notes_on_the_results": {"notes": ["The gap with spin–orbit coupling is HSE06's, less the 0.02 eV that the coupling takes from the gap in r²SCAN on this structure."], "on_the_method": {"known_error": "In our tests on ten ionic halides to which it gave 4 to 6 eV, HSE06 was 1.1 to 2.6 eV narrower than the measured band gap."}}, "run_times": {"this_property": ["HSE06 single point with band energies (10 atoms, 3×3×3 k-mesh, bands at 3 k-points): 8 s on 16 vCPUs (AMD EPYC).", "r²SCAN single point, 2 runs (10 atoms): 6 s (5×5×5 k-mesh) and 8 s (4×4×4 k-mesh) on 4 vCPUs (AMD EPYC).", "r²SCAN single point with band energies, 2 runs (10 atoms, 4×4×4 k-mesh): 4 s (bands at 2 k-points) and 8 s (bands at 20 k-points) on 4 vCPUs (AMD EPYC).", "r²SCAN+SOC single point with band energies (10 atoms, 4×4×4 k-mesh, with a search for the band edges over many further k-points): 6 s on 16 vCPUs (AMD EPYC).", "Together these used 5.5 vCPU-minutes.", "Of these, the runs added for a study of the band edges with spin–orbit coupling (methods run: r²SCAN, r²SCAN+SOC) used 3.3 vCPU-minutes.", "A calculation may also rest on runs that weren't added for it."]}}